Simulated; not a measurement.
{"formula": "NiSi2", "space_group": "Fm-3m", "property": "dilute substitutional solute", "of": {"solute": "Nb"}, "method": {"name": "r²SCAN supercell, relaxed in a fixed cell and corrected for its strain", "program": "dft", "known_error": "In pure non-magnetic metals, plain r²SCAN missed 22 measured heats of solution by 0.13 eV on average and up to 0.5, 32 changes of volume by 0.6 Å³ and up to 3.8, with transition metals' the worst, and 18 bindings with a vacancy by 0.07 eV and up to 0.2, and all three heats at saturation were 0.3 to 0.7 eV too high; no compound was checked."}, "notes": ["One atom of Nb took the place of one of Si or Ni in a supercell of 48 atoms that repeats every 9.3 Å, and the atoms were relaxed in the fixed cell. Each of two unlike sites was calculated.", "No site between the atoms was calculated. Each relaxation kept its starting symmetry, so a lower form with less would have been missed. Zero-point motion and the entropy of vibrations are left out."], "values": {"replaces": "Si", "heat_of_solution_from_its_element_eV": 0.45, "chemical_potential_of_the_replaced_atom_for_that_heat_from_its_element_eV": -0.1, "heat_of_solution_at_saturation_eV": 1.87, "change_of_volume_Å3_per_solute_atom": 7.7, "strongest_binding_with_a_neighbouring_vacancy_eV": -0.37, "that_vacancy_is_of": "Si"}, "structure": {"cell": {"a": 5.384}, "sites": [["Ni", "4a", 0, 0, 0], ["Si", "8c", 0.25, 0.25, 0.25]], "relaxed_in": "r²SCAN", "starting_structure": "a measured one from the Crystallography Open Database"}, "ground_state": {"method": "r²SCAN", "program": "dft", "energy_above_hull_meV_per_atom": 0, "magnetic_order": "none"}, "notes_on_the_results": {"notes": ["Its heat of solution on Si is 0.45 eV, counted from bcc Nb (space group Im-3m). That is for the growth of the host that favours the solute most, with a chemical potential, counted from the element at 0 K, of −0.10 eV for Si, in equilibrium with solid NiSi from the Materials Project. It would be 1.70 eV on Ni, in the growth that favours each. So those differences aren't site preferences. In a growth in which the host is poorest in Si, the Nb prefers the site of Si to that of Ni by 1.46 eV. In a growth in which the host is poorest in Ni, the Nb prefers the site of Si to that of Ni by 1.15 eV. At saturation the heat on Si is 1.87 eV, with chemical potentials, counted from the elements at 0 K, of −1.42 eV for Nb and −0.10 eV for Si, in equilibrium with solid Nb₄Ni₄Si₇ from the Materials Project and solid NiSi from the Materials Project. The higher that is, the less dissolves.", "Relaxing moves the nearest atoms: 4 Ni by 0.11 Å outwards on average; 6 Si by 0.02 Å outwards on average. By the cell's stress and the host's bulk modulus, each atom of Nb would swell the crystal by 7.7 Å³, or 59% of a mean atom's volume. For the fixed cell's strain, 0.03 eV has been taken off its energy there. The Nb has next to no moment.", "Its binding energy with a vacancy of Si at 2.69 Å is −0.37 eV, so they repel. There the Nb, which is on Si, moves 0.21 Å towards the empty site. That is counted from the solute and the vacancy in cells of their own, with every cell corrected for its strain. A lone vacancy takes 0.14 eV on Si and 1.73 eV on Ni, in the growth for which the heat of solution is given.", "With a vacancy of Ni at 2.33 Å, the Nb moves over half way into the empty site, and the cell lies 1.59 eV under the two apart. That can part into other defects than those two, so it isn't counted as a binding, though it may be bound."]}, "run_times": {"this_property": ["Choice of a supercell: 4 s on 16 vCPUs (AMD EPYC).", "r²SCAN single point, 3 runs (3 atoms, 5,488 k-points): 6 to 7 s each on 4 vCPUs, summing to 19 s.", "r²SCAN single point, 14 runs: from 15 s (47 atoms, 3×3×3 k-mesh, spin-polarised) to 2.2 min (47 atoms, 7×7×7 k-mesh) on 16 vCPUs (AMD EPYC), summing to 9.6 min.", "r²SCAN relaxation in a fixed cell, 12 runs (3×3×3 k-mesh): from 10 s (47 atoms, 5 steps) to 45 s (47 atoms, 10 steps) on 16 vCPUs, summing to 4.6 min.", "Together these used 3.8 vCPU-hours.", "Its runs, timed or not, include those on the perfect crystal, but not any shared ones behind its elements' energies and its competing phases."]}}